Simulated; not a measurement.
{"formula": "SrCuGa3", "space_group": "Cmcm", "property": "electric field gradients and quadrupole couplings", "method": {"name": "r²SCAN", "program": "dft", "known_error": "In our tests on 74 crystals, 83 quadrupole couplings of various elements lay typically 10% from the measured ones, and within 25% four times in five, though small ones can be far off."}, "notes": ["The gradients are for atoms at rest. Vzz is the tensor's principal value of largest size. A coupling is the size of eQVzz/h, for the isotope's tabulated quadrupole moment Q (Stone, IAEA, INDC(NDS)-0833, 2021). A site's number counts its element's sites in the structure's order."], "caution": "Some of these results are doubtful; see the notes after them.", "structure": {"cell": {"a": 6.096, "b": 10.634, "c": 6.05}, "sites": [["Sr", "4c", 0, 0.2493, 0.25], ["Cu", "4c", 0, 0.6252, 0.25], ["Ga", "4c", 0, 0.8574, 0.25], ["Ga", "8e", 0.2569, 0, 0]], "relaxed_in": "r²SCAN", "starting_structure": "a calculated one, made by putting other elements into a structure from the Materials Project or the Crystallography Open Database and relaxing it with the learned potential PET-OMat"}, "values": {"sites": {"Sr": {"Vzz_1e21_V_per_m2": 3.03, "asymmetry": 0.02, "isotope": "87Sr", "quadrupole_coupling_size_MHz": 22.3, "highest_NQR_line_MHz": 3.72}, "Cu": {"Vzz_1e21_V_per_m2": -1.22, "asymmetry": 0.84, "Vzz_axis": "along b (towards a neighbouring Ga)", "isotope": "63Cu", "quadrupole_coupling_size_MHz": 6.52, "highest_NQR_line_MHz": 3.62}, "Ga1": {"Vzz_1e21_V_per_m2": -1.52, "asymmetry": 0.54, "isotope": "69Ga", "quadrupole_coupling_size_MHz": 6.29, "highest_NQR_line_MHz": 3.3}, "Ga2": {"Vzz_1e21_V_per_m2": -5.15, "asymmetry": 0.04, "isotope": "69Ga", "quadrupole_coupling_size_MHz": 21.3, "highest_NQR_line_MHz": 10.6}}}, "ground_state": {"method": "r²SCAN", "program": "dft", "energy_above_hull_meV_per_atom": 5, "magnetic_order": "none"}, "notes_on_the_results": {"notes": ["By Löwdin's projections, Cu's d orbitals hold 9.70 electrons, and dxy + dx²−y² − (dxz + dyz)/2 − dz² is 0.00, with z along the axis of Vzz. These counts move charge from anions to cations, so they compare only between sites with like neighbours, and to about 0.03 electron. A positive imbalance makes Vzz more positive, but uneven p orbitals, which aren't counted, often outweigh it.", "At Sr, Ga1 and Ga2, a coarser mesh of k-points may change the gradient by up to a quarter, or by 0.04 × 10²¹ V/m² where it is small.", "Where the asymmetry is near 1, Vzz's sign and axis say little."]}, "run_times": {"this_property": ["r²SCAN single point with electric field gradients, 2 runs (10 atoms): 15 s (972 k-points) and 23 s (2,000 k-points) on 16 vCPUs (AMD EPYC).", "r²SCAN single point (10 atoms, 448 k-points): 31 s on 4 vCPUs (AMD EPYC).", "Together these used 12 vCPU-minutes."]}}